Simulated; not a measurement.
{"formula": "LuBr3", "space_group": "C2/m", "property": "spin–orbit splittings at the band edges", "method": {"name": "r²SCAN with spin–orbit coupling", "program": "dft", "known_error": "In our tests on 11 semiconductors with no atom heavier than tellurium, r²SCAN's split-off energies were typically 5% under the measured ones (in Carrier and Wei, arXiv:cond-mat/0403409), while its gaps are usually too narrow, and its spin splittings have had only one test against measurement (Sakano et al., arXiv:1205.3005)."}, "notes": ["The bands, and so the gap, were made self-consistent with spin–orbit coupling, with no atom moved.", "The crystal has an inversion, which with time reversal keeps every level twofold, so no band's spins are split.", "Coordinates of k are in the reciprocal axes of the conventional cell.", "The remaining notes are on the crystal's structure and ground state.", "The gap of a halide in r²SCAN+rVV10 is typically 25 to 35% too narrow, by our tests."], "caution": "Some of these results are doubtful; see the notes after them.", "values": {"r²SCAN_gap_without_the_coupling_eV": 4.31, "r²SCAN_gap_with_the_coupling_eV": 4.17, "valence_top_at": "Γ", "conduction_bottom_at": "zone-boundary point k = (0, 1, 0)", "valence_spin_splitting_meV": 0, "valence_spin_splitting_coefficient_α_eV_Å": 0, "conduction_spin_splitting_meV": 0, "conduction_spin_splitting_coefficient_α_eV_Å": 0}, "structure": {"cell": {"a": 6.902, "b": 11.933, "c": 6.749, "beta": 109.8}, "sites": [["Lu", "4g", 0, 0.1664, 0], ["Br", "4i", 0.2307, 0, 0.2501], ["Br", "8j", 0.2448, 0.174, 0.7548]], "relaxed_in": "r²SCAN+rVV10", "starting_structure": "a calculated one from the Alexandria database"}, "ground_state": {"method": "r²SCAN+rVV10", "program": "dft", "energy_above_hull_meV_per_atom": 0, "magnetic_order": "none"}, "notes_on_the_results": {"notes": ["Without the coupling, the valence edge at Γ has three levels within 150 meV. With it, the second pair of levels there lies 103 meV lower than the first, and the third 466 meV lower. The closest fit to one threefold level has a split-off energy of 399 meV. That doesn't count as a value, since without the coupling another level lies only 214 meV beyond them, and may be among those pairs.", "Without the coupling, the conduction edge isn't a threefold level that lies clear of the other bands, so it gets no split-off energy.", "The remaining notes are on the crystal's structure and ground state.", "Learned potentials relaxed some other structures of this formula and put them higher, and DFT didn't calculate them, so one may still be lower."]}, "run_times": {"this_property": ["r²SCAN single point, 2 runs (8 atoms): 10 s (36 k-points) and 20 s (180 k-points) on 4 vCPUs (Intel Xeon).", "r²SCAN single point with band energies, 2 runs (8 atoms, 36 k-points): 11 s (bands at 10 k-points) and 22 s (bands at 68 k-points) on 4 vCPUs (Intel Xeon).", "r²SCAN+SOC single point with band energies (8 atoms, 36 k-points, with a search for the band edges over many further k-points): 8 s on 16 vCPUs (Intel Xeon).", "Together these used 6.3 vCPU-minutes."]}}